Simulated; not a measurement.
{"formula": "Cs2NbCl6", "space_group": "Fm-3m", "property": "refractive index and optical absorption", "method": {"name": "r²SCAN+rVV10 by independent particles, moved to HSE06's gap, without excitons, local fields, phonons or spin–orbit coupling", "program": "dft", "known_error": "We have no test on magnets, and in our tests on 54 other crystals with direct gaps over 1.2 eV, it missed the refractive index measured below the gap by 3% on average."}, "notes": ["The onsets share the error of HSE06's gap. In our one test on a magnet of a 4d or 5d metal HSE06's gap was about 2 eV wider than the measured one, and in 44 magnetic insulators of 3d metals it missed by 0.7 eV on average.", "Coordinates of k are in the reciprocal axes of the conventional cell.", "The remaining notes are on the crystal's structure and ground state.", "Without a U, the gap in r²SCAN+rVV10 of a compound with moments on an open d shell can be several times too narrow.", "r²SCAN+rVV10 can choose the wrong magnetic order, or give one to a crystal that really has none."], "caution": "Some of these results are doubtful; see the notes after them.", "values": {"refractive_index_at_long_wavelengths": 1.91, "electronic_permittivity": 3.64, "refractive_index_at_589_nm": 1.63, "abbe_number": null, "onset_of_direct_absorption_at_1_per_μm_eV": 1.7, "onset_above_band_gap_eV": 0.11, "onset_of_direct_absorption_at_10_per_μm_eV": 1.7, "direct_absorption_at_589_nm_per_μm": 0, "efficiency_of_an_ideal_solar_cell_0.5_μm_thick_by_direct_absorption_percent": 7.8}, "structure": {"cell": {"a": 10.224}, "sites": [["Cs", "8c", 0.25, 0.25, 0.25], ["Nb", "4a", 0, 0, 0], ["Cl", "24e", 0.2373, 0, 0]], "relaxed_in": "r²SCAN+rVV10", "starting_structure": "a calculated one, made by putting other elements into a structure from the Materials Project or the Crystallography Open Database and relaxing it with the learned potential PET-OMat"}, "ground_state": {"method": "r²SCAN+rVV10", "program": "dft", "energy_above_hull_meV_per_atom": 0, "magnetic_order": "ferromagnetic"}, "notes_on_the_results": {"notes": ["Every transition is moved up by 1.18 eV, which makes the least direct gap 1.70 eV, as in HSE06. The band gap in HSE06 is 1.59 eV, and without phonons nothing is absorbed between the two.", "The transition across r²SCAN+rVV10's least direct gap, at a point near k = (0.62, 0.26, 0.26), is weak: its Kane energy 2|p|²/m is 0.04 eV, as a mean over polarisations. No transition at that point up to 3.0 eV higher has a mean Kane energy of 1 eV. But absorption is strong just above that gap, so the transition across the least direct gap doesn't describe the edge.", "Up to 9 eV, the mean ε₂, smoothed by 0.1 eV, has peaks of 3.5 at 5.0 eV and 3.4 at 7.6 eV.", "The mean index rises by 0.7668 from 656 to 486 nm, for an Abbe number of 0.8, which doesn't count, since the crystal absorbs at or near those wavelengths.", "Sunlight (AM1.5G) offers 25.8 mA/cm² above the band gap of 1.59 eV, of which a film 500 nm thick on a mirror, with no reflection at its front, absorbs 6.8 by direct transitions. With only the radiative loss of a perfect absorber with that gap, a film's efficiency would be 7.8%. That is as uncertain as the absorption near the edge.", "The shift exceeds the gap that it corrects, so the strength of the absorption near the edge is uncertain. Where that absorption is strong, the index is uncertain too, even at long wavelengths. In a magnet one shift for all transitions is crude, and those within an ion's own shell, which colour many such crystals, are missing. Its magnetic order, with its orbitals, has less symmetry than the given structure, and so adds to any difference between polarisations. Domains, or warmth, would average that part out.", "The order of its spins splits polarisations that the given structure makes alike, so the spread of the onsets is unsure, and the birefringence may owe something to that order.", "The remaining notes are on the crystal's structure and ground state.", "A distortion to a lower symmetry strains the crystal by up to 0.7% and shifts atoms by up to 0.02 Å, which is averaged out in the structure that is given."]}, "run_times": {"this_property": ["HSE06 single point with band energies (9 atoms, 3×3×3 k-mesh, bands at 5 k-points, spin-polarised): 18 s on 16 vCPUs (Intel Xeon).", "r²SCAN+rVV10 single point with independent-particle optics (9 atoms, 5×5×5 k-mesh, 90 bands, k·p interpolation between the k-points, spin-polarised): 88 s on 4 vCPUs (Intel Xeon).", "r²SCAN+rVV10 single point with independent-particle optics (9 atoms, 5×5×5 k-mesh, 1 k-point for the optics, 20 empty bands, spin-polarised): 88 s on 4 vCPUs (Intel Xeon).", "Together these used 17 vCPU-minutes."]}}